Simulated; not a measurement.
{"formula": "C30H28N2O14Zn3", "space_group": "P-1", "property": "refractive index and optical absorption", "method": {"name": "r²SCAN+rVV10 by independent particles, moved to HSE06's gap, without excitons, local fields, phonons or spin–orbit coupling", "program": "dft", "known_error": "In our tests on 54 crystals with direct gaps over 1.2 eV, it missed the refractive index measured below the gap by 3% on average, while Abbe numbers were about a quarter too high, and absorption near the edge was often only half the measured."}, "notes": ["Local fields, which are strong in a molecule or a molecular ion, would lower the index most along its bonds, and can halve the birefringence, though they hardly changed a carbonate's.", "The onsets share the error of HSE06's gap. In our tests on 150 semiconductors to which it gave 1 to 4 eV, HSE06 missed the measured gap by 0.3 eV on average, and was up to about 1 eV too narrow in ionic ones.", "The remaining notes are on the crystal's structure and ground state.", "The gap in r²SCAN+rVV10 is typically 20 to 30% too narrow, by our tests."], "caution": "Some of these results are doubtful; see the notes after them.", "values": {"refractive_index_at_long_wavelengths": 1.73, "electronic_permittivity": 3.0, "refractive_index_at_589_nm": 1.78, "refractive_index_at_589_nm_by_polarisation": {"at 50° from b": 1.65, "at 40° from b": 1.83, "at 39° from a": 1.85}, "birefringence_at_long_wavelengths": 0.181, "birefringence_at_589_nm": 0.199, "abbe_number": 21, "onset_of_direct_absorption_at_1_per_μm_eV": 3.69, "onset_above_band_gap_eV": 0.16, "onset_of_direct_absorption_at_10_per_μm_eV": 4.39, "direct_absorption_at_589_nm_per_μm": 0, "efficiency_of_an_ideal_solar_cell_0.5_μm_thick_by_direct_absorption_percent": 0.4}, "structure": {"cell": {"a": 8.074, "b": 9.762, "c": 11.352, "alpha": 107.94, "beta": 91.18, "gamma": 114.52}, "sites": [["N", "2i", 0.1783, 0.6035, 0.1887], ["H", "2i", 0.0592, 0.4674, 0.3007], ["H", "2i", 0.0961, 0.4621, 0.7963], ["H", "2i", 0.135, 0.3124, 0.9305], ["H", "2i", 0.1666, 0.947, 0.3235], ["H", "2i", 0.1836, 0.4025, 0.5517], ["H", "2i", 0.2149, 0.4121, 0.213], ["H", "2i", 0.2574, 0.9319, 0.5297], ["H", "2i", 0.3021, 0.5909, 0.3474], ["H", "2i", 0.2635, 0.228, 0.374], ["H", "2i", 0.2933, 0.18, 0.1495], ["H", "2i", 0.3642, 0.1927, 0.0294], ["H", "2i", 0.3966, 0.2808, 0.8837], ["H", "2i", 0.44, 0.2831, 0.7332], ["H", "2i", 0.4689, 0.5343, 0.1379], ["Zn", "1a", 0, 0, 0], ["Zn", "2i", 0.3556, 0.9069, 0.8753], ["C", "2i", -0.0033, 0.6884, 0.0901], ["C", "2i", 0.0158, 0.606, 0.1635], ["C", "2i", 0.0518, 0.993, 0.6149], ["C", "2i", 0.0933, 0.9681, 0.4009], ["C", "2i", 0.1056, 0.9818, 0.7374], ["C", "2i", 0.1449, 0.9613, 0.5153], ["C", "2i", 0.1483, 0.7746, 0.0422], ["C", "2i", 0.1899, 0.5128, 0.2678], ["C", "2i", 0.3194, 0.7701, 0.0693], ["C", "2i", 0.3303, 0.6804, 0.1409], ["C", "2i", 0.3217, 0.4442, 0.5289], ["C", "2i", 0.3657, 0.3471, 0.4303], ["C", "2i", 0.4123, 0.7067, 0.7037], ["C", "2i", 0.4565, 0.5983, 0.5989], ["C", "2i", 0.5003, 0.3387, 0.8331], ["O", "2i", 0.0008, 0.9883, 0.8176], ["O", "2i", 0.141, 0.8564, 0.9724], ["O", "2i", 0.2524, 0.9675, 0.7502], ["O", "2i", 0.2638, 0.2013, 0.0749], ["O", "2i", 0.2559, 0.6573, 0.7355], ["O", "2i", 0.4609, 0.8516, 0.0211], ["O", "2i", 0.4633, 0.1502, 0.2399]], "relaxed_in": "r²SCAN+rVV10", "starting_structure": "a measured one from the Crystallography Open Database"}, "ground_state": {"method": "r²SCAN+rVV10", "program": "dft", "energy_above_hull_meV_per_atom": 156, "magnetic_order": "none"}, "notes_on_the_results": {"notes": ["Every transition is moved up by 0.88 eV, which makes the least direct gap 3.53 eV, as in HSE06. That is also its band gap, to within 0.02 eV.", "The transition across r²SCAN+rVV10's least direct gap, at Γ, is forbidden or nearly so: its Kane energy 2|p|²/m is under 0.01 eV. The first transition at that point whose mean Kane energy is 1 eV or more lies 1.23 eV higher.", "Some polarisation reaches 1 per μm at 3.58 eV, but from 4.00 to 4.34 eV none does, and only at 4.57 eV do they all. The first polarisation lies at 16° from b and the last at 52° from b, 47° apart. In between, the strongest absorption falls back to 0.00 per μm, at 4.15 eV.", "Up to 11 eV, the mean ε₂, smoothed by 0.1 eV, has 5 peaks, of which the lowest in energy and the most prominent are 2.1 at 4.7 eV, 5.0 at 5.2 eV, 3.3 at 6.4 eV and 1.3 at 7.7 eV.", "A weaker band lies below the main absorption, and the onset at 1 per μm may be either's."]}, "run_times": {"this_property": ["HSE06 single point with band energies (77 atoms, 12 k-points, bands at 6 k-points): 36 s on 32 vCPUs (AMD EPYC).", "r²SCAN+rVV10 single point with independent-particle optics (77 atoms, 24 k-points, 324 bands, k·p interpolation between the k-points): 77 s on 16 vCPUs (AMD EPYC).", "r²SCAN+rVV10 single point with independent-particle optics (77 atoms, 24 k-points, 1 k-point for the optics, 108 empty bands): 54 s on 16 vCPUs (AMD EPYC).", "Together these used 54 vCPU-minutes."]}}